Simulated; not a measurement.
{"formula": "Sc3RuIn3Ge2", "space_group": "P-62m", "property": "Mössbauer parameters", "of": {"nucleus": "99Ru"}, "method": {"name": "r²SCAN", "program": "dft", "known_error": "In our tests its isomer shifts missed 11 measured ones by 0.06 mm/s on average, of a range of 1.9."}, "notes": ["The parameters are for atoms at rest. Velocities are for the γ ray of 89.4 keV. The coupling is eQVzz, for the excited level's tabulated quadrupole moment Q of +231 mb (Stone, IAEA, INDC(NDS)-0833, 2021).", "The isomer shift is against Ru metal, from the density at the nucleus by a straight line that is fitted to the measured shifts of 11 sites. Four of those are complex ions, which we calculated in salts of our own choice. We haven't compared this nucleus's calculated couplings with measured ones.", "Spin–orbit coupling is left out, which can move the gradients at and beside In. In our tests it moved some heavy elements' by next to nothing, and Bi's in Bi₂Se₃ by over half."], "values": {"sites": {"Ru": {"isomer_shift_mm_per_s": -0.42, "quadrupole_coupling_mm_per_s": 0.32, "Vzz_1e21_V_per_m2": 4.11, "asymmetry": 0, "Vzz_axis": "along c"}}}, "structure": {"cell": {"a": 7.088, "c": 4.135}, "sites": [["Sc", "3f", 0.4023, 0, 0], ["Ru", "1a", 0, 0, 0], ["In", "3g", 0.751, 0, 0.5], ["Ge", "2d", "1/3", "2/3", 0.5]], "relaxed_in": "r²SCAN", "starting_structure": "a calculated one from the Alexandria database"}, "ground_state": {"method": "r²SCAN", "program": "dft", "energy_above_hull_meV_per_atom": 66, "magnetic_order": "none"}, "notes_on_the_results": {"notes": ["By Löwdin's projections, Ru's d orbitals hold 7.64 electrons, and dxy + dx²−y² − (dxz + dyz)/2 − dz² is +0.07, with z along the axis of Vzz. These counts move charge from anions to cations, so they compare only between sites with like neighbours, and to about 0.03 electron. A positive imbalance makes Vzz more positive, but uneven p orbitals, which aren't counted, often outweigh it."]}, "run_times": {"this_property": ["r²SCAN single point with electric field gradients (9 atoms, 2,880 k-points): 27 s on 16 vCPUs (Intel Xeon).", "r²SCAN single point with electric field gradients (9 atoms, 1,215 k-points): 21 s on 4 vCPUs (AMD EPYC).", "r²SCAN single point (9 atoms, 588 k-points): 20 s on 4 vCPUs (AMD EPYC).", "Together these used 9.9 vCPU-minutes."]}}